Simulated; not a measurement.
{"formula": "Ba5Ru2O10", "space_group": "P6_3/mmc", "property": "Bader charges", "method": {"name": "r²SCAN, with Bader's analysis of the density", "program": "our DFT code", "known_error": "In our tests on over 100 crystals, our DFT code's and VASP's mean charges of an element differed by 0.01 e in the median, and by about 0.3 e at most, in perchlorates, where our DFT code's match a calculation with all the electrons."}, "notes": ["Sites are numbered by element in the order of the structure's list, and are given only where an element's atoms differ by 0.05 e or more.", "A Bader charge is not an oxidation state: in a salt it's usually smaller, and in an alloy it also counts how the atoms share the space.", "Our own script averages the atoms' charges, and gives any maximum of the density on a bond between two like atoms of a non-metal or metalloid to those atoms.", "The remaining notes are on the crystal's structure and ground state.", "A real form can lie above another if it is made at high pressure or temperature. DFT can also misrank two forms, as r²SCAN puts rutile above anatase, and hcp Co above bcc.", "r²SCAN can choose the wrong magnetic order, or give one to a crystal that really has none."], "caution": "The crystal's structure or ground state is in some doubt; see the notes after the results.", "structure": {"cell": {"a": 5.968, "c": 17.892}, "sites": [["Ba", "2c", "1/3", "2/3", 0.25], ["Ba", "4e", 0, 0, 0.1355], ["Ba", "4f", "1/3", "2/3", 0.0156], ["Ru", "4f", "1/3", "2/3", 0.6733], ["O", "2a", 0, 0, 0], ["O", "6h", 0.813, 0.626, 0.25], ["O", "12k", 0.4878, 0.9756, 0.6165]], "relaxed_in": "r²SCAN", "starting_structure": "a measured one from the Crystallography Open Database"}, "values": {"mean_charges_e": {"Ba": 1.57, "Ru": 2.03, "O": -1.19}, "charges_of_unlike_sites_e": {"Ba1": 1.63, "Ba2": 1.57, "Ba3": 1.55, "O1": -1.43, "O2": -1.17, "O3": -1.16}, "mean_basin_volumes_Å3": {"Ba": 23.2, "Ru": 9.7, "O": 14.1}}, "ground_state": {"method": "r²SCAN", "program": "our DFT code", "energy_above_hull_meV_per_atom": 9, "magnetic_order": "antiferromagnetic"}, "notes_on_the_results": {"notes": ["The remaining notes are on the crystal's structure and ground state.", "The crystal lies 9 meV per atom above another structure of this formula, one built by analogy with a form of Ba₅Nb₂O₁₀, in space group C222_1.", "Without a U, the gap in r²SCAN of a compound with moments on an open d shell can be several times too narrow.", "The ground state leaves out spin–orbit coupling, which is strong on Ru, and can change or remove the moments, and with them the order and any gap."]}, "run_times": {"this_property": ["Our DFT code, r²SCAN single point with Bader charges (68 atoms, 40 k-points, spin-polarised): 3.8 min on 16 vCPUs (AMD EPYC)."]}}